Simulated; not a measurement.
{"property": "binding of a point defect to a dislocation", "host": "ZnTe", "host_structure": "zinc-blende", "dislocation": "30° Shockley partial", "burgers_vector": "1/6⟨112⟩, 2.50 Å long", "line": "⟨110⟩", "glide_plane": "{111}", "core": "Zn core", "form": "glide set, unreconstructed", "defect": "Li in place of Zn", "series": ["Substitutes for Zn, and its vacancy, at the 30° Shockley partial (Zn core) in ZnTe, by defect", "Li in place of Zn at the dislocations of ZnTe, by dislocation"], "definition": "The defect's energy in the perfect crystal less that at its best place found at the core, each over the same cell without it, so that a positive value means attraction. The defect is defined by the atoms added and removed, and may take any shape. The main value has the Fermi level at the middle of each method's own gap, and on each side the charge that HSE06 makes stable there, among those found. The cores' own bands keep their filling.", "cell": "A periodic cell of 576 atoms, 17.3 Å long along the line, has two straight dislocations of opposite sign, joined by a ribbon of intrinsic stacking fault. Each lies 21 Å from the nearest other, and the cell was strained to cancel its mean stress, except along the line. The two cores are chemically unlike, and can carry opposite charges, which shifts each one's electrostatic potential. One dislocation takes the defect.", "method": "Plane-wave PAW DFT in our DFT code, at 0 K, with no vibrations or spin–orbit coupling. Every run has a cutoff of 330 eV (the middle of its fade, and below the program's default for many elements), with our DFT code's larger frozen core for Te, and Gaussian smearing of 0.01 eV. r²SCAN relaxed the structures, at its own lattice. The values in HSE06 and a dielectric-dependent r²SCAN hybrid (12.7% exact exchange, which is 1/ε∞ in r²SCAN) are single points on those. Each supercell's energy follows our DFT code's search for lower electronic states, magnetic ones included. The reference is a perfect supercell of 576 atoms with the same length along the line. Forces are under 0.02 eV/Å, at the k-point (¼, ¼, ¼). Charged cells have Kumagai and Oba's correction, with r²SCAN's static permittivity (a mean of 10.5), and the two cells are aligned by the potential at the atoms farthest from the cores. A charge counts only where our own test finds its carriers bound to the defect, and not spread through the cell or along a core. A carrier that only a hybrid's own relaxation would trap is missed.", "search": "At the core the learned potential PET-MAD made 56 relaxations, from unlike sites and from random leaps. At each charge of the main search another learned potential relaxed 36 starts. DFT relaxed 20 structures: the lowest of those and some sites picked for their strain or bonding, and at other charges its own lowest and some with a bond opened. The perfect crystal was searched likewise, with 4 in DFT.", "known_errors": "This kind of calculation missed its small check against measurements. In Si, r²SCAN binds neutral O 44% and neutral B 90% more strongly than measured, and neutral Au 53% more weakly, though measurements average over sites. A weaker check of sites, mostly against images of nitride alloys, passed with 9 of 10: in eight cases in GaN, AlN and diamond (four from one experiment) r²SCAN puts the solute on the observed side of the core, as its size alone would, and in GaN it picks the dislocation that gathers more Al, but not the one that gathers more Mg. Binding energies in other hosts, and the charge levels, are unchecked. In 15 repeats, a cell with 1.8 times the atoms changed r²SCAN's binding by 0.025 eV (3%) on average, and by up to 0.08 eV (20%) for a charged dopant in GaAs. In 5, a longer line changed it by 0.016 eV (1%) on average. In 29 random cases, two searches from different seeds, one twice as wide and neither with exchanges of atoms, gave main values within 0.05 eV in 25. For a vacancy and an interstitial in SiC they differed by 0.6 and 0.7 eV (19 and 66%). In 6 cases the energy at some charge differed by over 0.1 eV, so the other charges and the levels are less sure. On 67 bindings in 14 semiconductors, r²SCAN in VASP differed by 0.024 eV (2%) on average, and at most by 0.18 eV (43%), for Cu in InP. That leaves out five in which VASP ended in another spin state, and those in which it gave no value. In 58 tests of r²SCAN, PBEsol and RPBE on small cells, these settings gave forces within 0.5% of those at 600 eV with the default cores.", "doubts": ["A charged defect's binding here includes the electrostatic potential of a charged line, which depends on the distance to the other core, and in a real crystal on its screening."], "charge": {"at_the_core": -1, "in_the_perfect_crystal": -1}, "binding_energy_eV": {"r²SCAN": 0.59, "HSE06": 0.62, "dielectric-dependent r²SCAN hybrid": 0.62}, "agreement": "All find attraction. They span 0.03 eV, or 5% of their mean size.", "by_charge": {"+1": {"r²SCAN at the core": "leaves holes in a band", "r²SCAN in the perfect crystal": "leaves holes in a band"}, "0": {"r²SCAN at the core": "leaves holes in a band", "r²SCAN in the perfect crystal": "leaves holes in a band"}, "−1": {"r²SCAN at the core": "3 Te at 2.59 Å, 0.0 μB", "r²SCAN in the perfect crystal": "4 Te at 2.68 Å, 0.0 μB", "binding_eV": {"r²SCAN": 0.59, "HSE06": 0.62}}, "−2": {"r²SCAN at the core": "3 Te + 1 Zn at 2.68–3.23 Å, 1.0 μB, but not stable while the clean core is neutral, so the core itself may hold these carriers", "r²SCAN in the perfect crystal": "not calculated"}, "−3": {"r²SCAN at the core": "4 Te + 1 Zn at 2.72–3.31 Å, 0.0 μB, but not stable while the clean core is neutral, so the core itself may hold these carriers", "r²SCAN in the perfect crystal": "not calculated"}}, "charge_levels": {"about": "Transitions between the charges that count, in eV above the perfect crystal's valence edge, so with no shallow, hydrogen-like ones. HSE06 has only the charges that r²SCAN makes stable, or nearly so, in or near its gap, at the core or in the crystal. The core's are given only within the window in which the clean core stays neutral, as judged by the clean array's bands and by opening or forming a bond to trap two carriers, with like trials of one.", "r²SCAN": {"crystal's_gap": 1.8, "in_the_perfect_crystal": "none found", "window": [0.44, 1.04], "at_the_core": "none found", "binding_eV_with_the_Fermi_level_at_the_window's_ends": [0.59, 0.59]}, "HSE06": {"crystal's_gap": 2.24, "in_the_perfect_crystal": "none found", "window": [0.5, 1.39], "at_the_core": "none found", "binding_eV_with_the_Fermi_level_at_the_window's_ends": [0.62, 0.62]}}, "by_place": {"about": "r²SCAN's binding at each unlike place that it relaxed, with the charge −1 there and in the perfect crystal.", "columns": ["x from the core's middle (Å)", "y", "the clean site's volume (% over the crystal's)", "nearest atoms", "binding (eV)"], "rows": [[0.0, 0.1, 14.9, "3 Te at 2.59 Å", 0.59], [3.4, -0.1, -1.1, "4 Te at 2.68–2.78 Å", 0.48], [-3.4, -0.1, -1.1, "4 Te at 2.67–2.77 Å", 0.46], [-1.2, 3.5, -2.4, "4 Te at 2.64–2.68 Å", 0.29], [-10.7, -10.7, 0.0, "4 Te at 2.68 Å", 0.01, "between the dislocations"]]}, "structures_in_r²SCAN": {"about": "Of the main states. Atoms are given in Å from the guest, with z along the line, and at the core y normal to {111}. The crystal's nearest neighbours are 2.65 Å apart. A Löwdin charge depends on its basis, and suits only a comparison of the two places.", "clean_core": {"period_ang": 4.32, "in_8.65_ang_of_line": {"rings_of_3_4_5_or_7_atoms": {}, "atoms_without_their_four_usual_neighbours": {"Zn bonded to 3 Te": 2}}, "shortest_and_longest_bonds_ang": {"Zn–Te": [2.56, 2.72]}, "least_and_greatest_bond_angle_deg": [93, 125]}, "at_the_core": {"ang_from_the_core's_middle": 0.1, "side": "level with its middle", "clean_site's_Voronoi_volume_percent_over_the_crystal's": 14.9, "clean_site's_neighbours": {"Te": 3}, "electron's_potential_energy_at_the_clean_site_over_the_far_atoms'_eV": -0.73, "nearest_atoms": "3 Te at 2.59 Å", "ang_off_its_site": 0.16, "host_atoms_that_moved_over_0.3_bonds": 0, "Lowdin_charge_e": 0.58, "moment_added_to_the_cell_muB": 0.0, "charge_correction_eV": 0.06, "atoms": ["Li 0.00 0.00 0.00", "Te -2.19 -1.13 0.80", "Te 2.27 -1.15 -0.51", "Te 0.04 2.59 0.21", "Zn -3.44 -0.21 -1.35", "Zn 3.50 -0.21 1.65", "Zn -1.23 3.46 -1.87", "Zn 0.05 0.05 -4.15", "Zn 2.49 3.42 -0.06", "Te -2.16 -1.12 -3.55", "Zn -1.23 3.45 2.32", "Zn -1.95 -3.75 0.99", "Zn 2.03 -3.78 -0.75", "Zn 3.56 -0.21 -2.56", "Zn 0.02 0.04 4.43", "Zn -3.50 -0.21 2.85", "Te 2.22 -1.13 3.84", "Te -3.64 2.42 -1.71", "Te -0.54 -4.59 -1.09"]}, "in_the_perfect_crystal": {"nearest_atoms": "4 Te at 2.68 Å", "ang_off_its_site": 0.0, "host_atoms_that_moved_over_0.3_bonds": 0, "Lowdin_charge_e": 0.57, "moment_added_to_the_cell_muB": 0.0, "charge_correction_eV": 0.06, "atoms": ["Li 0.00 0.00 0.00", "Te 1.27 -0.90 -2.18", "Te 1.27 -0.90 2.18", "Te -2.52 -0.89 0.00", "Te 0.00 2.68 0.00", "Zn 0.04 -0.03 4.31", "Zn 0.04 -0.03 -4.31", "Zn -3.75 -0.03 -2.13", "Zn -3.75 -0.03 2.13", "Zn -1.22 3.54 -2.13", "Zn -1.22 3.54 2.13", "Zn -2.52 -3.50 0.00", "Zn 2.46 3.54 0.00", "Zn 1.27 -3.50 -2.18", "Zn 3.72 -0.03 -2.18", "Zn 3.72 -0.03 2.19", "Zn 1.27 -3.50 2.19"]}}, "run_times": ["r²SCAN relaxation of the host alone in the dipole's cell, with a search for lower electronic states, in our DFT code (576 atoms): 57 s on one H100.", "a search of a defect's sites and shapes, with the learned potential PET-MAD, 2 runs (576 atoms): 199 to 329 s each on 16 vCPUs (AMD EPYC 9755).", "r²SCAN relaxation of the defect in the dipole's cell, with a search for lower electronic states, in our DFT code, 20 runs (576 atoms): 56 to 208 s each on one H100.", "relaxations with a learned potential, and not DFT, 8 runs (576 atoms): 4 to 9 s each on one shared H100.", "r²SCAN relaxation of the host after the guest has left, in the dipole's cell, with a search for lower electronic states, in our DFT code, 4 runs (576 atoms): 71 to 77 s each on one H100.", "HSE06 single point of the defect in the dipole's cell, with a search for lower electronic states, in our DFT code, 3 runs (576 atoms): 134 to 139 s each on one H100.", "HSE06 single point of the host alone in the dipole's cell, with a search for lower electronic states, in our DFT code (576 atoms): 124 s on one H100.", "r²SCAN relaxation of carriers that the clean core traps, in the dipole's cell, with a search for lower electronic states, in our DFT code, 6 runs (576 atoms): 71 to 359 s each on one H100.", "HSE06 single point of carriers that the clean core traps, in the dipole's cell, with a search for lower electronic states, in our DFT code, 3 runs (576 atoms): 129 to 148 s each on one H100.", "dielectric-dependent r²SCAN hybrid single point of the defect in the dipole's cell, with a search for lower electronic states, in our DFT code (576 atoms): 193 s on one H100.", "dielectric-dependent r²SCAN hybrid single point of the host alone in the dipole's cell, with a search for lower electronic states, in our DFT code (576 atoms): 190 s on one H100.", "r²SCAN relaxation of the host alone in the perfect supercell, with a search for lower electronic states, in our DFT code (576 atoms): 49 s on one H100.", "r²SCAN relaxation of the defect in the perfect supercell, with a search for lower electronic states, in our DFT code, 4 runs (576 atoms): 53 to 81 s each on one H100.", "HSE06 single point of the defect in the perfect supercell, with a search for lower electronic states, in our DFT code (576 atoms): 136 s on one H100.", "HSE06 single point of the host alone in the perfect supercell, with a search for lower electronic states, in our DFT code (576 atoms): 127 s on one H100.", "dielectric-dependent r²SCAN hybrid single point of the defect in the perfect supercell, with a search for lower electronic states, in our DFT code (576 atoms): 182 s on one H100.", "dielectric-dependent r²SCAN hybrid single point of the host alone in the perfect supercell, with a search for lower electronic states, in our DFT code (576 atoms): 191 s on one H100."]}